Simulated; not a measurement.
{"material": "WTeSe on ZrS₂", "family": "stacked monolayers of transition-metal dichalcogenides", "design": {"first": "ZrS2", "second": "WTeSe"}, "what": "The band offsets of one monolayer on another. The barrier for an electron is the second sheet's conduction edge less the first's, and for a hole the first's valence edge less the second's. Where a sheet's two faces are of different elements, the one named last faces the other sheet. A polar sheet's free structure may be given either way up. No sheet's stability was tested. Structures are Cartesian, in Å.", "method": "Each free sheet is relaxed in r²SCAN+rVV10 within its structure type, after a rough relaxation in PBEsol. Its band edges against the vacuum are HSE06's, with r²SCAN's shift by spin–orbit coupling. A slightly strained common cell, relaxed in r²SCAN+rVV10, adds the dipole that joining makes. It stands for a twisted or incommensurate stack, on which the spacing and binding depend. The sheets' mixing of states and screening of each other are left out, as are excitons, and an alloy is one ordered cell. All is in VASP, without spin polarisation.", "check_against_measurements": {"summary": "Five measured barriers for electrons, all between dichalcogenides of Mo, W or Pt, were missed by 0.07 eV on average, and the difference between two that share a sheet by 0.13 eV, against 0.29 for predicting no change. Three are differences of excitons' energies that neglect their binding, so are probably too small (Baranowski 2017, Catanzaro 2023, Zhao 2024), one is converted from a valence offset (Li 2021, with Goryca 2019's gaps), and the only one from tunnelling spectra was missed by 0.26 eV (Zhang 2025). No polar sheet, no sheet of Zr, Hf or Pd, and no gap or binding energy was checked.", "properties": {"barrier for electrons": {"bar": "missed, with only five measured junctions and four independent changes, where it asks for six of each (their error in a change was 0.13 eV, against 0.29 for predicting none)", "least_change_taken_as_resolved": "0.3 eV"}}, "failed": {"barrier for holes": "an error in a change of 1.12 eV, against a bar of 0.35 and 1.07 for predicting no change, mostly through three doubtful measurements among nine"}}, "first": {"name": "ZrS2", "formula": "ZrS2", "structure_type": "octahedra, like CdI₂", "edges_against_the_facing_vacuum_eV": {"r2SCAN": {"valence": -6.782, "conduction": -5.244}, "HSE06": {"valence": -7.099, "conduction": -5.074}, "HSE06_with_spin_orbit_shift": {"valence": -7.056, "conduction": -5.076}}, "edges_in_this_cell's_zone": ["Γ", "M"], "gap_eV": 1.981, "least_direct_gap_eV": 2.562, "vacuum_rise_from_far_to_facing_side_eV": -0.0, "before_relaxing": {"symbols": ["S", "Zr", "S"], "cell": [[3.6751, 0.0, 0.0], [-1.83755, 3.18273, 0.0], [0.0, 0.0, 16.900193]], "positions": [[-0.0, 2.12182, 7.0], [0.0, 0.0, 8.450097], [1.83755, 1.06091, 9.900193]]}, "relaxed": {"symbols": ["S", "Zr", "S"], "cell": [[3.678316, 0.0, 0.0], [-1.839158, 3.185515, 0.0], [0.0, 0.0, 16.88292]], "positions": [[-0.0, 2.123677, 7.0], [-0.0, 0.0, 8.44146], [1.839158, 1.061838, 9.88292]]}}, "second": {"name": "WTeSe", "formula": "WTeSe", "structure_type": "trigonal prisms, like MoS₂", "edges_against_the_facing_vacuum_eV": {"r2SCAN": {"valence": -5.487, "conduction": -4.011}, "HSE06": {"valence": -5.675, "conduction": -3.876}, "HSE06_with_spin_orbit_shift": {"valence": -5.42, "conduction": -3.926}}, "edges_in_this_cell's_zone": ["K", "K"], "gap_eV": 1.493, "least_direct_gap_eV": 1.493, "vacuum_rise_from_far_to_facing_side_eV": 0.772, "before_relaxing": {"symbols": ["Se", "W", "Te"], "cell": [[3.3667, 0.0, 0.0], [-1.68335, 2.915648, 0.0], [0.0, 0.0, 17.626594]], "positions": [[-0.0, 1.943765, 7.0], [0.0, 0.0, 8.681272], [-0.0, 1.943765, 10.626594]]}, "relaxed": {"symbols": ["Se", "W", "Te"], "cell": [[3.420132, 0.0, 0.0], [-1.710066, 2.961921, 0.0], [0.0, 0.0, 17.471381]], "positions": [[-0.0, 1.974614, 7.0], [-0.0, 0.0, 8.614194], [-0.0, 1.974614, 10.471381]]}}, "alignment": "type II, with electrons in ZrS₂ and holes in WTeSe, 0.49 eV apart", "barriers_from_first_into_second_eV": {"electron": 1.003, "hole": -1.49}, "stack": {"principal_strains": [[-0.016, -0.016], [0.0168, 0.0168]], "spacing_A": 3.364, "rigid_binding_meV_per_A2": 15.91, "rise_of_second_sheet_by_the_dipole_eV": -0.146, "before_relaxing": {"symbols": ["S", "Zr", "S", "S", "Zr", "S", "S", "Zr", "S", "S", "Zr", "S", "S", "Zr", "S", "S", "Zr", "S", "S", "Zr", "S", "S", "Zr", "S", "S", "Zr", "S", "S", "Zr", "S", "S", "Zr", "S", "S", "Zr", "S", "Se", "W", "Te", "Se", "W", "Te", "Se", "W", "Te", "Se", "W", "Te", "Se", "W", "Te", "Se", "W", "Te", "Se", "W", "Te", "Se", "W", "Te", "Se", "W", "Te", "Se", "W", "Te", "Se", "W", "Te", "Se", "W", "Te", "Se", "W", "Te"], "cell": [[12.538441, 0.0, 0.0], [-6.269221, 10.858609, 0.0], [0.0, 0.0, 23.693301]], "positions": [[-1.04487, 9.048841, 7.0], [-3.134611, 9.048841, 8.44146], [-2.089741, 7.239073, 9.88292], [-1.04487, 5.429304, 7.0], [-3.13461, 5.429304, 8.44146], [-2.089741, 3.619536, 9.88292], [2.08974, 7.239073, 7.0], [-0.0, 7.239073, 8.44146], [1.04487, 5.429304, 9.88292], [5.224351, 9.048841, 7.0], [3.13461, 9.048841, 8.44146], [4.17948, 7.239073, 9.88292], [2.08974, 3.619536, 7.0], [-0.0, 3.619536, 8.44146], [1.04487, 1.809768, 9.88292], [5.224351, 5.429304, 7.0], [3.13461, 5.429304, 8.44146], [4.17948, 3.619536, 9.88292], [-4.17948, 7.239073, 7.0], [6.26922, 7.239073, 8.44146], [7.31409, 5.429304, 9.88292], [2.089741, 0.0, 7.0], [0.0, 0.0, 8.44146], [-5.224351, 9.048841, 9.88292], [5.224351, 1.809768, 7.0], [3.13461, 1.809768, 8.44146], [4.17948, -0.0, 9.88292], [8.358961, 3.619536, 7.0], [6.269221, 3.619536, 8.44146], [7.31409, 1.809768, 9.88292], [8.358961, 0.0, 7.0], [6.269221, 0.0, 8.44146], [1.044869, 9.048841, 9.88292], [-1.04487, 1.809768, 7.0], [9.403831, 1.809768, 8.44146], [10.448701, -0.0, 9.88292], [8.990459, 1.283703, 13.22192], [10.437203, 2.675833, 14.836114], [8.990459, 1.283703, 16.693301], [6.579221, 3.789536, 13.22192], [8.025964, 5.181666, 14.836114], [6.579221, 3.789536, 16.693301], [5.614725, 0.448426, 13.22192], [7.061468, 1.840555, 14.836114], [5.614725, 0.448426, 16.693301], [4.167982, 6.295369, 13.22192], [5.614725, 7.687498, 14.836114], [4.167982, 6.295369, 16.693301], [3.203486, 2.954259, 13.22192], [4.65023, 4.346388, 14.836114], [3.203486, 2.954259, 16.693301], [-4.03023, 10.471757, 13.22192], [3.685734, 1.005278, 14.836114], [-4.03023, 10.471757, 16.693301], [1.756743, 8.801202, 13.22192], [3.203486, 10.193331, 14.836114], [1.756743, 8.801202, 16.693301], [0.792248, 5.460092, 13.22192], [2.238991, 6.852221, 14.836114], [0.792248, 5.460092, 16.693301], [-0.172248, 2.118981, 13.22192], [1.274495, 3.51111, 14.836114], [-0.172248, 2.118981, 16.693301], [5.132477, 9.63648, 13.22192], [0.31, 0.17, 14.836114], [5.132477, 9.63648, 16.693301], [-1.618991, 7.965924, 13.22192], [-0.172248, 9.358054, 14.836114], [-1.618991, 7.965924, 16.693301], [9.954955, 4.624814, 13.22192], [-1.136743, 6.016943, 14.836114], [9.954955, 4.624814, 16.693301], [7.543716, 7.130647, 13.22192], [-3.547982, 8.522776, 14.836114], [7.543716, 7.130647, 16.693301]]}, "relaxed": {"symbols": ["S", "Zr", "S", "S", "Zr", "S", "S", "Zr", "S", "S", "Zr", "S", "S", "Zr", "S", "S", "Zr", "S", "S", "Zr", "S", "S", "Zr", "S", "S", "Zr", "S", "S", "Zr", "S", "S", "Zr", "S", "S", "Zr", "S", "Se", "W", "Te", "Se", "W", "Te", "Se", "W", "Te", "Se", "W", "Te", "Se", "W", "Te", "Se", "W", "Te", "Se", "W", "Te", "Se", "W", "Te", "Se", "W", "Te", "Se", "W", "Te", "Se", "W", "Te", "Se", "W", "Te", "Se", "W", "Te"], "cell": [[12.538441, 0.0, 0.0], [-6.269221, 10.858609, 0.0], [0.0, 0.0, 23.728763]], "positions": [[-1.04719, 9.047899, 7.000264], [-3.134957, 9.049325, 8.470371], [-2.092502, 7.234753, 9.931766], [-1.044407, 5.428484, 7.0001], [-3.135966, 5.430348, 8.468314], [10.451718, 3.614673, 9.934909], [2.089431, 7.241381, 7.000337], [0.000125, 7.239591, 8.467858], [1.047594, 5.429184, 9.925161], [5.224183, 9.048892, 7.0], [3.135605, 9.049104, 8.46911], [4.17967, 7.244751, 9.932973], [2.090236, 3.617042, 7.000234], [-0.00069, 3.61971, 8.468747], [1.048646, 1.80815, 9.937211], [5.226272, 5.429802, 7.000445], [3.134267, 5.428131, 8.467423], [4.18226, 3.623324, 9.935772], [-4.181584, 7.240296, 7.000314], [6.268599, 7.239132, 8.470394], [7.3155, 5.429606, 9.939365], [2.090892, -0.000664, 7.000042], [0.000218, 0.000222, 8.470188], [7.313202, 9.049182, 9.941603], [5.223751, 1.810584, 7.000582], [3.134448, 1.808608, 8.469986], [4.176426, -0.000923, 9.938966], [8.357873, 3.618101, 7.000865], [6.268795, 3.618986, 8.469688], [7.312359, 1.809415, 9.940008], [8.360409, 0.00112, 7.00068], [6.270164, 1.4e-05, 8.468746], [1.039377, 9.050282, 9.930065], [-1.044917, 1.810141, 7.00012], [9.404257, 1.810443, 8.469834], [10.448284, 0.000614, 9.939401], [8.991845, 1.285017, 13.295427], [10.435879, 2.676169, 14.89325], [8.990603, 1.283987, 16.727414], [6.578615, 3.788638, 13.295796], [8.025107, 5.182561, 14.892936], [6.579451, 3.789556, 16.727016], [5.618213, 0.449241, 13.296869], [7.063232, 1.84078, 14.892485], [5.614784, 0.448667, 16.727242], [4.168077, 6.289217, 13.303212], [5.615521, 7.686894, 14.892358], [4.168572, 6.295129, 16.728163], [3.200415, 2.951395, 13.300014], [4.649714, 4.343851, 14.894148], [3.203673, 2.953284, 16.727651], [-4.030278, 10.473283, 13.294374], [3.68671, 1.003867, 14.892343], [-4.030534, 10.471628, 16.726063], [1.761906, 8.79973, 13.305655], [3.205428, 10.194896, 14.892841], [1.75703, 8.801657, 16.728124], [0.789538, 5.46085, 13.310836], [2.240237, 6.851385, 14.896902], [0.79165, 5.459913, 16.728763], [-0.177368, 2.11892, 13.298571], [1.273378, 3.508511, 14.895073], [-0.172574, 2.118182, 16.727237], [5.133163, 9.633731, 13.295524], [0.309147, 0.169333, 14.891095], [5.132416, 9.636381, 16.726601], [-1.615878, 7.97088, 13.303318], [-0.170921, 9.359763, 14.894563], [-1.619162, 7.966562, 16.728034], [-2.586381, 4.629181, 13.30087], [-1.138933, 6.019213, 14.895773], [-2.58377, 4.624955, 16.727718], [7.545221, 7.13111, 13.295769], [-3.547585, 8.524119, 14.891767], [7.544227, 7.131024, 16.726648]]}}, "run_times": ["r²SCAN+rVV10 relaxation of a free sheet in VASP, on 9×9 k-points, 2 runs (3 atoms): 298 to 325 s each on 16 vCPUs (Intel Xeon).", "r²SCAN and HSE06 bands of a free sheet in VASP, on 12×12 k-points (3 atoms): 104 s on 16 vCPUs (Intel Xeon).", "r²SCAN bands of a free sheet with spin–orbit coupling in VASP, on 24×24 k-points (3 atoms): 201 s on 16 vCPUs (AMD EPYC).", "r²SCAN and HSE06 bands of a free sheet in VASP, on 18×18 k-points (3 atoms): 241 s on 16 vCPUs (Intel Xeon).", "r²SCAN bands of a free sheet with spin–orbit coupling in VASP, on 36×36 k-points (3 atoms): 333 s on 16 vCPUs (AMD EPYC).", "r²SCAN+rVV10 search for the stack's spacing in VASP, on 2×2 k-points (75 atoms): 5,711 s on 60 vCPUs (AMD EPYC).", "r²SCAN+rVV10 relaxation of the stack in VASP, on 2×2 k-points (75 atoms): 3,472 s on 60 vCPUs (AMD EPYC).", "r²SCAN+rVV10 energy and dipole of the stack in VASP, on 2×2 k-points (75 atoms): 1,030 s on 60 vCPUs (AMD EPYC).", "r²SCAN+rVV10 energy and dipole of the stack's lower sheet in VASP, on 2×2 k-points (36 atoms): 626 s on 60 vCPUs (AMD EPYC).", "r²SCAN+rVV10 energy and dipole of the stack's upper sheet in VASP, on 2×2 k-points (39 atoms): 1,067 s on 60 vCPUs (AMD EPYC)."]}